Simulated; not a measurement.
{"formula": "SrCu3", "space_group": "Pmmn", "property": "orbital make-up of the electronic states", "method": {"name": "r²SCAN, with Löwdin's projections of the states", "program": "our DFT code", "known_error": "In our tests on 61 crystals, our DFT code and VASP agreed within 0.05 eV on a centre and 1 point on a share nine times in ten, but another choice of orbitals often changes a share by 10 to 60% of itself, and typically moves a centre by 0.1 eV, or by 0.3 for an early metal's d and 0.7 for a metal's p."}, "notes": ["Our DFT code projects the states on free atoms' orbitals, made orthogonal by Löwdin's method, and our own script averages over energy, so counts and shares are approximate.", "A shell's centre is the mean energy of the middle 80% of its filled states, over all its element's atoms, and its marks are the means around their 10% and 90% points. Its count includes its share of the bonds, so a formally empty shell has one too.", "Energies are from the Fermi level, and states are counted down to −12 eV. A shell may have gaps between its marks, so its centre is a mean and needn't be a level. Weight in a distant band can pull a mark far out, and the centre too.", "Densities of states are of both spins, and are converged to about 5%, except beside narrow peaks and in dips. Those at the Fermi level are averaged over about 0.1 eV, so beside a steep edge they take in its tail.", "The empty d shell of Sr is projected on for the shares, and not for the counts.", "The d shell of Sr is wide enough to take in part of the neighbours' states, so its weight at the Fermi level can be too high."], "caution": "Some of these results are doubtful; see the notes after them.", "structure": {"origin_choice": 2, "cell": {"a": 4.161, "b": 6.623, "c": 5.696}, "sites": [["Sr", "2a", 0.25, 0.25, 0.118], ["Cu", "2b", 0.25, 0.75, 0.3632], ["Cu", "4e", 0.25, 0.0608, 0.5991]], "relaxed_in": "r²SCAN", "starting_structure": "a calculated one from the Alexandria database"}, "values": {"filled_shells": {"Cu 3d": {"electrons_per_atom": 9.8, "centre_eV": -3.06, "lower_mark_eV": -4.2, "upper_mark_eV": -2.1}}, "states_at_the_fermi_level_per_eV_per_atom": 0.36, "mean_states_per_eV_per_atom_in_ranges_from_the_fermi_level": {"−1.5 to 0 eV": 0.36, "−0.3 to 0 eV": 0.34, "0 to 0.3 eV": 0.4, "0 to 1.5 eV": 0.54}, "shares_at_the_fermi_level_percent": {"Sr 4d": 31, "Cu 3d": 16, "the rest": 53}, "states_at_the_fermi_level_per_eV_per_atom_of_its_element": {"Sr 4d": 0.44, "Cu 3d": 0.077}}, "ground_state": {"method": "r²SCAN", "program": "our DFT code", "energy_above_hull_meV_per_atom": 17, "magnetic_order": "none"}, "notes_on_the_results": {"notes": ["Within 1.5 eV of the Fermi level the density of states, per eV and atom and averaged over about 0.1 eV, is highest (0.71) at the upper end of that range. Within 1.5 eV of the Fermi level it is lowest (0.27) at −0.95 eV.", "The rest of the states lies in shells that aren't named, such as most elements' outer s, or in no orbital, as between the atoms. At the Fermi level it is so large that the named shells are a poor description. Most metals' empty p shells aren't projected on, so their neighbours' counts and shares take in part of that weight.", "The remaining notes are on the crystal's structure and ground state.", "The crystal lies 17 meV per atom above another structure of this formula, one from OQMD in space group R-3m."]}, "run_times": {"this_property": ["Our DFT code, r²SCAN single point with density of states, 2 runs (8 atoms, 324 k-points, 1,920-point k-mesh for the density of states): 29 to 43 s each on 16 vCPUs.", "Of these, the runs added for the analysis of the shells (methods run: r²SCAN) used 7.7 vCPU-minutes.", "Of these, the runs added for the analysis of the Fermi level (methods run: r²SCAN) used 11 vCPU-minutes.", "A calculation may also rest on runs that weren't added for it."]}}